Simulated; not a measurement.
{"material": "amorphous SiO₂/largely crystalline HfO₂ with an oxide layer of Ge, at 3.6×10¹⁴ cations/cm²", "family": "thinner and thicker dipole layers between amorphous silica and largely crystalline hafnia", "design": {"dopant": "Ge", "codopant": null, "share": 50, "cations": 4}, "added_cations_1e14_per_cm2": {"Ge": 3.63}, "method": "Learned potentials made this structure. NEP89 quenched the two films, and PET-MAD relaxed them, and then, with every mass set to 25 u, melted the middle of the stack at 5000 K, held it at 3200 K for 4.5 ps, cooled it to 1400 K in 9 ps and then to 100 K, and relaxed it. r²SCAN at 500 eV (PAW, Γ point, dipole correction) then relaxed it for up to 12 steps, towards 0.12 eV/Å. Atoms tagged 0 stayed where the potentials put them, and those tagged 2 moved as one body. The undoped stacks' and crystalline oxides' values were calculated beforehand in the DFT code, with the same PAW files. A threshold shift is the vacuum step of a blank, which is the same stack with a layer of HfO₂, less this stack's. The blank's layer has as many cations as this one. What HSE06 adds to the blank is taken from a blank with eight. No cell was tested for whether bonds still join the silica to the hafnia.", "check_against_measurements": "At this dose the method failed its check. With La, Al and Y, mean shifts from the blank were 0.165 V off, where predicting no shift gives 0.166, though the three came out in the measured order. From the stack with no layer, which wasn't the check's zero, they were 0.05 V off. The measured values were interpolated or scaled from other doses, and the other elements and quantities are unchecked at this one. No measured shift was compared for Ge.", "limits": "There is no silicon channel, gate metal or fixed charge, and the layer was put at the interface by hand. The potentials have no explicit long-range electrostatics. PET-MAD's energies favour large dipoles more than r²SCAN's do, so it probably exaggerates differences between layers. The slab's free faces can set its gap. The melt's height is fixed by an assumed volume for each oxide, which the added thickness mostly repeats.", "note": "This is one small glass. Its step scatters from glass to glass by 0.6 to 1.2 V, depending on the layer, so only the mean of many is a prediction. A state's shares are as the DFT code divides it among the atoms, and another division would give other shares.", "zero_of_the_shifts": "The blank only adds HfO₂ to HfO₂, which should shift nothing, yet its vacuum step lies 0.21 ± 0.05 V from that of the stack with no layer, for an unknown cause. So the zero of these shifts is unsure by about that much, and those from the blank were mostly more negative than the measured ones.", "threshold_shift_of_all_cells_V": {"mean": 0.013, "standard_error": 0.075, "cells": 125, "mean_from_the_stack_with_no_layer": 0.232}, "r2SCAN": {"vacuum_step_hafnia_less_silica_eV": -1.029, "slab_gap_eV": 4.178, "highest_filled_state_shares": {"O": 0.96, "Si": 0.0, "Hf": 0.04, "Ge": 0.0}, "lowest_empty_state_shares": {"O": 0.43, "Si": 0.0, "Hf": 0.53, "Ge": 0.03}, "threshold_shift_V": -0.284, "largest_force_left_eV_per_angstrom": 0.245, "dopants": {"Ge": {"effective_coordination_number": 4.12, "oxygen_bond_angstrom": 1.772, "share_of_its_oxygens_on_Si": 0.4, "share_of_its_oxygens_on_Hf": 0.6}}, "Si_O_Si_bridges": 42, "oxygens_on_one_Si": 11, "O_O_bonds": 0}, "structure_from_the_learned_potentials": {"cell_angstrom": [10.5, 10.5, 28.0], "elements": "O Si O Si O O O Si Si Si Si O O O O O O O Si O O O O O O O O Si Si O O O Si Si Si Si O O O O O Si O Si Si O O Si O O O Si Si Si O O Si O O O O O O O O O O Si Si O O Si O O O O Hf O Hf O Hf O O O O O O O Hf O O O O Hf O Hf Hf Hf Hf Hf O O O O O O O O Hf Hf O O O O O O O O Hf Hf O O Hf O Hf O O Hf O Hf O Hf O O Hf O Hf O Hf Hf O Hf O O O O O Ge O O Ge Ge O O O Ge", "tags": "111000110111011110001100110111010010110011110001111000000001000001000001122112111111121221121221221122221211112111222112122222222112112122121122111111111111", "positions_angstrom": [[7.781, 5.447, 12.84], [3.356, 1.103, 12.333], [6.404, 2.357, 10.089], [8.991, 2.382, 6.546], [5.299, 9.043, 7.445], [9.316, 6.219, 5.46], [3.521, 10.0, 12.397], [8.657, 0.779, 11.804], [4.609, 7.704, 8.028], [0.204, 4.291, 10.164], [6.116, 2.414, 11.666], [1.955, 9.742, 10.228], [9.418, 9.768, 7.807], [9.904, 1.12, 12.762], [5.453, 6.458, 11.773], [2.862, 7.288, 11.407], [4.027, 5.305, 9.931], [3.86, 3.095, 8.333], [1.38, 1.75, 6.905], [6.755, 5.609, 5.452], [2.448, 1.572, 13.625], [4.698, 7.781, 9.621], [10.026, 8.776, 5.459], [5.055, 3.831, 6.193], [5.963, 3.945, 12.037], [8.65, 1.092, 10.22], [8.08, 2.36, 7.9], [4.223, 6.722, 10.747], [8.638, 6.597, 13.595], [9.536, 7.21, 12.369], [10.437, 7.407, 7.658], [8.319, 0.323, 14.677], [5.292, 5.45, 6.126], [2.692, 6.386, 6.477], [2.514, 0.613, 9.609], [8.342, 5.941, 9.086], [0.291, 10.229, 15.14], [7.281, 5.404, 10.179], [0.071, 2.704, 6.818], [8.96, 0.892, 5.841], [1.737, 4.21, 9.726], [9.858, 0.891, 14.358], [9.878, 5.554, 9.607], [9.794, 8.645, 11.693], [9.948, 10.167, 6.309], [8.339, 5.241, 7.645], [8.464, 3.611, 5.627], [7.497, 1.543, 9.174], [8.52, 9.654, 11.902], [0.596, 9.288, 12.373], [4.9, 1.674, 12.46], [4.161, 2.634, 6.811], [5.199, 0.071, 7.96], [8.218, 5.172, 6.026], [0.951, 0.298, 6.307], [2.693, 2.35, 6.139], [10.4, 7.28, 6.027], [2.547, 5.174, 7.57], [3.906, 0.121, 8.938], [10.168, 8.541, 10.128], [8.208, 7.57, 8.926], [5.4, 6.366, 7.493], [3.919, 6.022, 5.443], [6.625, 0.3, 8.667], [1.715, 1.569, 8.468], [2.792, 1.613, 10.903], [4.995, 1.237, 6.834], [9.597, 8.398, 8.657], [3.162, 4.442, 8.898], [3.12, 7.67, 7.371], [1.366, 6.71, 5.625], [6.661, 5.368, 11.695], [8.884, 8.47, 16.571], [1.841, 9.862, 22.553], [1.842, 6.364, 22.557], [8.578, 6.5, 18.277], [1.996, 4.692, 18.617], [1.839, 2.861, 22.554], [10.028, 9.874, 17.37], [9.078, 4.235, 17.058], [2.749, 1.443, 18.649], [0.742, 6.464, 18.804], [0.962, 2.806, 18.874], [3.172, 9.925, 18.5], [4.487, 2.266, 15.236], [4.246, 4.614, 20.544], [6.82, 2.911, 15.844], [9.496, 4.62, 20.543], [2.992, 8.113, 22.129], [5.964, 9.915, 18.928], [1.154, 8.368, 16.68], [9.499, 8.112, 20.544], [3.229, 6.28, 18.66], [2.988, 1.112, 22.126], [6.767, 1.115, 20.74], [9.859, 5.993, 16.898], [0.406, 9.862, 21.024], [5.657, 6.364, 21.028], [2.192, 8.132, 18.506], [7.479, 7.998, 18.572], [9.493, 1.118, 20.541], [1.521, 4.614, 20.739], [9.532, 9.866, 22.492], [9.53, 2.866, 22.494], [5.888, 6.651, 18.924], [9.534, 6.364, 22.499], [4.379, 1.279, 17.476], [2.233, 8.112, 13.818], [7.345, 9.02, 15.343], [5.287, 3.191, 17.112], [6.771, 4.615, 20.738], [1.092, 4.69, 16.855], [9.332, 1.282, 17.548], [1.864, 1.744, 16.67], [4.242, 1.113, 20.544], [7.093, 6.363, 22.557], [4.283, 9.865, 22.501], [10.165, 2.287, 15.041], [4.864, 9.828, 17.13], [8.238, 1.114, 22.125], [0.716, 9.674, 18.909], [4.283, 6.361, 22.497], [8.242, 8.113, 22.128], [1.526, 8.113, 20.738], [2.989, 4.611, 22.128], [7.09, 2.866, 22.555], [6.773, 8.112, 20.74], [5.653, 2.865, 21.028], [7.092, 9.862, 22.554], [7.474, 0.986, 18.575], [3.834, 7.969, 17.078], [5.654, 9.863, 21.029], [6.312, 2.686, 18.781], [8.526, 9.735, 18.758], [0.403, 2.864, 21.025], [6.778, 0.458, 16.776], [8.24, 4.614, 22.127], [1.517, 1.113, 20.737], [10.434, 2.888, 16.897], [0.405, 6.365, 21.028], [3.479, 3.352, 18.345], [6.438, 1.398, 14.745], [4.248, 8.119, 20.547], [4.28, 2.863, 22.496], [6.305, 8.19, 16.877], [7.537, 7.724, 13.973], [5.615, 10.044, 14.933], [1.75, 9.05, 15.123], [3.087, 10.15, 15.631], [10.0, 3.287, 11.061], [2.251, 8.881, 11.905], [4.707, 6.527, 17.656], [7.332, 1.595, 12.488], [9.456, 6.176, 14.914], [4.962, 5.134, 16.698], [2.958, 1.405, 15.311]]}, "structure_after_r2SCAN": {"cell_angstrom": [10.5, 10.5, 28.0], "elements": "O Si O Si O O O Si Si Si Si O O O O O O O Si O O O O O O O O Si Si O O O Si Si Si Si O O O O O Si O Si Si O O Si O O O Si Si Si O O Si O O O O O O O O O O Si Si O O Si O O O O Hf O Hf O Hf O O O O O O O Hf O O O O Hf O Hf Hf Hf Hf Hf O O O O O O O O Hf Hf O O O O O O O O Hf Hf O O Hf O Hf O O Hf O Hf O Hf O O Hf O Hf O Hf Hf O Hf O O O O O Ge O O Ge Ge O O O Ge", "tags": "111000110111011110001100110111010010110011110001111000000001000001000001122112111111121221121221221122221211112111222112122222222112112122121122111111111111", "positions_angstrom": [[7.788, 5.567, 12.871], [3.61, 1.347, 12.176], [6.619, 2.481, 10.006], [8.991, 2.382, 6.546], [5.299, 9.043, 7.445], [9.316, 6.219, 5.46], [3.537, 10.264, 12.403], [9.024, 1.081, 11.69], [4.609, 7.704, 8.028], [0.16, 4.226, 10.04], [6.37, 2.526, 11.572], [1.957, 9.899, 10.341], [9.418, 9.768, 7.807], [10.408, 1.394, 12.484], [5.448, 6.503, 11.78], [2.902, 7.402, 11.4], [3.977, 5.335, 9.949], [3.86, 3.095, 8.333], [1.38, 1.75, 6.905], [6.755, 5.609, 5.452], [2.925, 2.13, 13.437], [4.726, 7.785, 9.613], [10.026, 8.776, 5.459], [5.055, 3.831, 6.193], [6.038, 4.004, 12.027], [8.745, 0.958, 10.105], [8.08, 2.36, 7.9], [4.222, 6.758, 10.752], [8.671, 6.777, 13.496], [9.375, 7.355, 12.142], [10.437, 7.407, 7.658], [8.995, 0.905, 14.592], [5.292, 5.45, 6.126], [2.692, 6.386, 6.477], [2.555, 0.696, 9.616], [8.342, 5.941, 9.086], [1.012, 10.879, 14.882], [7.282, 5.451, 10.192], [0.071, 2.704, 6.818], [8.96, 0.892, 5.841], [1.71, 4.181, 9.7], [10.489, 1.44, 14.101], [9.88, 5.56, 9.614], [9.858, 8.802, 11.676], [9.948, 10.167, 6.309], [8.339, 5.241, 7.645], [8.464, 3.611, 5.627], [7.571, 1.497, 9.143], [8.781, 9.976, 12.104], [0.694, 9.172, 12.458], [5.215, 1.605, 12.153], [4.161, 2.634, 6.811], [5.199, 0.071, 7.96], [8.218, 5.172, 6.026], [0.951, 0.298, 6.307], [2.693, 2.35, 6.139], [10.4, 7.28, 6.027], [2.547, 5.174, 7.57], [3.906, 0.121, 8.938], [10.163, 8.729, 10.096], [8.208, 7.57, 8.926], [5.4, 6.366, 7.493], [3.919, 6.022, 5.443], [6.625, 0.3, 8.667], [1.715, 1.569, 8.468], [2.945, 1.8, 10.776], [4.995, 1.237, 6.834], [9.597, 8.398, 8.657], [3.162, 4.442, 8.898], [3.12, 7.67, 7.371], [1.366, 6.71, 5.625], [6.682, 5.454, 11.714], [9.651, 9.024, 16.054], [2.391, 10.581, 22.266], [2.392, 7.083, 22.27], [9.126, 7.204, 17.984], [2.494, 5.388, 18.307], [2.389, 3.581, 22.266], [10.632, 10.493, 17.024], [9.65, 4.837, 16.898], [3.294, 2.146, 18.359], [1.297, 7.144, 18.562], [1.501, 3.51, 18.571], [3.78, 10.632, 18.243], [5.136, 2.861, 14.917], [4.796, 5.334, 20.257], [7.412, 3.734, 15.557], [10.046, 5.339, 20.255], [3.542, 8.832, 21.842], [6.583, 10.649, 18.684], [1.813, 9.058, 16.514], [10.049, 8.831, 20.257], [3.768, 6.952, 18.361], [3.538, 1.832, 21.839], [7.317, 1.834, 20.453], [10.342, 6.62, 16.592], [0.956, 10.581, 20.737], [6.207, 7.083, 20.741], [2.825, 8.863, 18.304], [8.045, 8.682, 18.403], [10.042, 1.838, 20.254], [2.071, 5.334, 20.452], [10.082, 10.585, 22.205], [10.08, 3.586, 22.206], [6.432, 7.345, 18.643], [10.084, 7.083, 22.212], [4.907, 1.977, 17.174], [2.637, 8.431, 13.805], [7.983, 9.498, 14.97], [5.886, 3.845, 16.851], [7.321, 5.335, 20.451], [1.618, 5.385, 16.524], [9.972, 1.939, 17.25], [2.453, 2.415, 16.37], [4.792, 1.833, 20.256], [7.643, 7.083, 22.269], [4.833, 10.584, 22.214], [10.734, 2.906, 14.668], [5.528, 10.538, 16.869], [8.788, 1.834, 21.838], [1.287, 10.408, 18.627], [4.833, 7.081, 22.21], [8.792, 8.832, 21.841], [2.076, 8.833, 20.45], [3.538, 5.331, 21.84], [7.64, 3.585, 22.268], [7.323, 8.832, 20.452], [6.203, 3.584, 20.74], [7.642, 10.582, 22.267], [8.136, 1.722, 18.355], [4.522, 8.675, 16.851], [6.204, 10.582, 20.741], [6.897, 3.397, 18.534], [9.107, 10.387, 18.328], [0.953, 3.584, 20.737], [7.312, 1.402, 16.61], [8.79, 5.334, 21.84], [2.067, 1.832, 20.45], [11.016, 3.539, 16.546], [0.955, 7.084, 20.741], [4.021, 4.055, 18.074], [7.166, 2.073, 14.657], [4.798, 8.839, 20.259], [4.83, 3.583, 22.209], [7.053, 9.021, 16.667], [7.626, 7.914, 13.973], [6.336, 10.69, 14.779], [2.415, 9.642, 14.949], [3.752, 10.761, 15.359], [9.846, 3.149, 10.746], [2.371, 9.006, 11.967], [5.247, 7.155, 17.388], [7.732, 1.956, 12.388], [9.714, 6.479, 14.676], [5.547, 5.786, 16.428], [3.598, 2.027, 15.067]]}, "run_times": ["melt and quench of 2 cells with the learned potential PET-MAD, 64 runs (156 atoms): 2,518 to 5,607 s each on 4 vCPUs (AMD EPYC, Intel Xeon).", "r²SCAN relaxation, 128 runs (156 atoms): 89 to 1,239 s each on 16 vCPUs (AMD EPYC, Intel Xeon).", "HSE06 single point, 3 runs (156 atoms): 444 to 1,556 s each on 16 vCPUs (AMD EPYC, Intel Xeon)."]}